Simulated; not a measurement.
{"formula": "Sr2Pd5Sb3", "space_group": "Ibam", "property": "plasma frequency and Fermi velocity", "method": {"name": "r²SCAN", "program": "The DFT code and BoltzTraP2 26.3.1", "known_error": "In our tests on 28 metals, its plasma frequencies missed the measured ones by 13% in the median and were mostly too high, most of all in the magnets Fe and FeSn, at 1.7 and 2.6 times the measured."}, "notes": ["BoltzTraP2 interpolated the bands from 12836 irreducible k-points. The sums over the Fermi surface are at 300 K, without spin–orbit coupling. The plasma frequency is Drude's, unscreened. All electrons are taken to have one mean free path λ, which isn't calculated. Correlations that make electrons heavier are left out."], "values": {"plasma_frequency_eV": 2.81, "rms_fermi_velocity_1e5_m_per_s": 3.4, "resistivity_times_mean_free_path_1e-16_ohm_m2": 22.7, "lowest_plasma_frequency_eV": 2.36, "highest_plasma_frequency_eV": 3.05, "resistivity_times_mean_free_path_along_best_axis_1e-16_ohm_m2": 18.8, "resistivity_times_mean_free_path_along_worst_axis_1e-16_ohm_m2": 31.3}, "structure": {"cell": {"a": 10.931, "b": 12.308, "c": 6.682}, "sites": [["Sr", "8j", 0.2336, 0.1284, 0], ["Pd", "4a", 0, 0, 0.25], ["Pd", "8g", 0, 0.2605, 0.25], ["Pd", "8j", 0.1452, 0.3904, 0], ["Sb", "4b", 0.5, 0, 0.25], ["Sb", "8j", 0.1183, 0.8661, 0]], "relaxed_in": "r²SCAN", "starting_structure": "a calculated one from the Alexandria database"}, "ground_state": {"method": "r²SCAN", "program": "dft", "energy_above_hull_meV_per_atom": 42, "magnetic_order": "none"}, "notes_on_the_results": {"notes": ["The plasma frequency is 3.05 eV along c, 2.96 along b and 2.36 along a, with a root mean square of 2.81. On their own k-mesh, these sums have 0.58 states per eV and atom at the Fermi level.", "The resistivity times λ is 18.8 × 10⁻¹⁶ Ω m² along c, 21.5 along b and 31.3 along a, with a harmonic mean of 22.7."]}, "run_times": {"this_property": ["r²SCAN single point with band energies, 40 runs (20 atoms, 96 k-points): from 16 s (bands at 38 k-points) to 2.1 min (bands at 641 k-points) on 16 vCPUs, summing to 53 min.", "BoltzTraP2, band interpolation and Boltzmann transport, 5 runs (20 atoms, 9 bands): from 3 s (38 irreducible k-points) to 14 s (1,619 irreducible k-points) on 4 vCPUs (Intel Xeon), summing to 27 s.", "BoltzTraP2, band interpolation and Boltzmann transport, 2 runs (20 atoms, 9 bands): 84 s (4,508 irreducible k-points) and 11 min (12,836 irreducible k-points) on 32 vCPUs.", "Together these used 21 vCPU-hours."]}}